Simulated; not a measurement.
{"subject": "A step of wet etching: the Si–N bond of SiH₂(NH₂)–NHSiH₃, attacked in water by OH⁻, with 3 further water molecules", "context": "The cluster is a free molecule that stands for one site of hydrogen-rich nitride or polysilazane, with no lattice to hold it. The etchant is met in TMAH, KOH and ammonia baths. Clusters and etchants are crossed systematically, so this needn't be a workable etch, and one step's rate isn't a film's etch rate.", "cluster_smiles": "N[SiH2:1][NH:2][SiH3]", "etchant_smiles": "[OH-:3]", "numbered_atoms": "1 is the centre, 2 leaves it, and 3 or an atom like it attacks. Protons on N, O, S and halogens are free to move, so the names are of the starting forms.", "total_charge": -1, "method": {"search": "A learned potential (OrbMol-v2), with a correction for the solvent that we fitted to DFT, searched at random for the complexes, intermediates and saddles, with protons passing directly or by way of the other molecules. It kept only paths on which the named etchant breaks the named bond, though a water may bind the centre too, and which leave the cluster's other bonds whole. So an attack by another of the molecules, on another bond or on a capping group may be faster. Most of that search ran on a quicker network that we taught to copy the potential, which then refined the lowest. All structures are closed shells, so no path by way of radicals, or of the solid's own electrons and holes, was searched.", "structures_and_vibrations": "B3LYP-D4 in PySCF, in a C-PCM continuum of water with SMD's radii (but at least 2 Å for metals), then converged the lowest candidates, followed each saddle downhill to both its ends by relaxations in short steps, and gave the vibrations, by differences of its forces. Its basis is def2-SVP on H to F, and def2-TZVP on heavier atoms without the main groups' f functions, with diffuse functions on N, chalcogens and halogens. Every structure, vibration and energy here is from DFT or beyond. ", "energies": "Final energies are single points by PySCF, in the def2-TZVPD basis with density fitting, in SMD's continuum of water at 25 °C, with SMD18's radii for Br and I and at least 2 Å for each metal. Elements past Kr have def2's scalar-relativistic core potentials, and there is no other relativity, no spin–orbit coupling and no counterpoise correction. The second continuum is C-PCM, with 1.2 times the van der Waals radii (1.32 Å for H, and at least 2.4 Å for metals) and no surface tensions. The values in a vacuum are on the same structures. There most ions with two or more negative charges don't bind their last electrons, which only the basis holds in. CCSD(T) is a composite estimate of its basis limit in a vacuum, with ωB97M-V's solvation energy added: Hartree–Fock in quadruple zeta, MP2's correlation extrapolated from triple and quadruple zeta (both by PySCF), and Psi4's DLPNO-CCSD(T) less its local MP2 in triple zeta, with its normal cut-offs, but for a tight one on pairs and looser ones on triples. The bases are jun-cc-pV(n+d)Z for H, B to F and Al to Cl, cc-pwCVnZ for the d block, and aug-cc-pwCVnZ less its highest diffuse shell for the heavier p block, with core potentials from Cu on. The d block's outer cores and the heavier p block's d shells are correlated, and other cores are frozen. On 14 small reactions of ours, the local approximation was 0.014 eV (0.6% of their mean size) from canonical CCSD(T) on average, and at most 0.04 eV (3%), and bound every complex a little too weakly.", "charges_and_bond_orders": "Charges, Wiberg's bond orders (both in intrinsic atomic orbitals) and frontier levels are ωB97M-V's in SMD. Atoms are numbered by their lines in that point's own structure, and angles are in degrees.", "free_energies": "A free energy adds to each method's energy the zero-point and thermal terms of a rigid rotor and harmonic oscillator, with Grimme's free-rotor entropy for soft modes, at 1 mol/L. Each state is the lowest arrangement that was found for it, with no symmetry number or entropy of conformers, so values are for one bond. Changes of conformer and of hydrogen bonds, the moves of protons away from an intermediate's centre or within the reactants' and products' complexes, and a metal's uptake of water are all taken to be fast.", "barriers_and_rates": "The barrier is the largest rise in free energy along the path, from the separate reactants, their complex, or any intermediate that is reached before that rise's top. B3LYP-D4, with estimated thermal terms, judges which minima off the path are so reached. But where such a minimum seemed deep enough to raise the barrier, and its way in lay within about 30 kJ/mol of that top, ωB97M-V at 25 °C settles it for all methods. Every method's barrier is along the path that is lowest by ωB97M-V, which needn't be its own lowest. Rates are Eyring's, with no tunnelling or recrossing. The continuum is that of pure water at 25 °C at every temperature, which is a rough stand-in for a hot or concentrated bath, and its own entropy is counted in the energy. Bringing molecules together costs a gas's entropy here, so a barrier from the separate reactants probably grows too fast with temperature, by roughly 15 kJ/mol in 100 K, and these rates give no reliable activation energy."}, "known_errors": "These calculations missed their check against measurements, in every method. On 31 measured rates of molecules in water, ωB97M-V's barriers are 13 kJ/mol (17%) off on average, which is over a hundredfold in rate. It orders 49 of 53 clearly different pairs of molecules' rates rightly, but its differences are about as far off as the measured ones are large. Against 19 etch rates of Si, Ge and their compounds, each taken as one site's barrier, it's 27 kJ/mol (30%) off, and orders only 16 of 21 clear pairs rightly, so it doesn't predict selectivities. Its 22 activation energies are 30 kJ/mol (51%) too low on average. No molecule tested an oxidation, fluoride's attack on Si, or any bond of Si or Ge but Si–O, and nothing tested HfO₂, ZrO₂, a low-k film or any III–V compound but AlN. For Si–N bonds, ωB97M-V's barriers are 38 kJ/mol (40%) too low on average against six etch rates of silicon nitride, and they wrongly make it faster than silica in dilute HF. Water's own path also runs in such a bath, so a barrier above water's doesn't mean that this etchant slows the step. In our own tests, three new searches in place of the one, with an earlier and less thorough way of following them up, moved 102 barriers by 4 kJ/mol (6%) on average, 13 of them by over 10, and by at most 26. Converging and vibrating the structures again in a triple-zeta basis on every atom moved 21 smaller cases' barriers by 1.2 kJ/mol (1.4%) on average, and by at most 4. The forces leave out the grid's response. Adding it, on a finer grid, moved 34 structures' free energies by 0.3 kJ/mol on average (0.4% of a typical barrier), and by at most 3.", "separate_reactants": {"about": "The zero of every level is the cluster alone at 1 mol/L, and the etchant together with its waters at 1 mol/L, each in the continuum.", "cluster": {"centre": "Si2", "centre's_charge": 1.26, "centre's_neighbours": [{"atoms": "Si2–N3", "group": "NH(Si), which leaves", "length_ang": 1.726, "bond_order": 0.8, "charge": -1.2, "hydrogen_bonds_accepted": 0}, {"atoms": "Si2–N1", "group": "NH₂", "length_ang": 1.717, "bond_order": 0.84, "charge": -1.05, "hydrogen_bonds_accepted": 0, "angle_from_the_leaving_atom": 109}, {"atoms": "Si2–H7", "group": "H", "length_ang": 1.489, "bond_order": 0.87, "charge": -0.21, "angle_from_the_leaving_atom": 105}, {"atoms": "Si2–H8", "group": "H", "length_ang": 1.487, "bond_order": 0.88, "charge": -0.21, "angle_from_the_leaving_atom": 114}], "highest_filled_eV": -9.531, "lowest_empty_eV": 1.018}, "etchant_with_its_waters": {"molecules": "OH⁻ + 3 H₂O", "highest_filled_eV": -9.85}}, "mechanism": "associative: the centre takes a new group, and the bond breaks afterwards", "lowest_path_found": [{"point": "the reactants' complex", "molecules": "Si₂H₈N₂ + OH⁻ + 3 H₂O", "free_energy_at_25_C_kJ_per_mol": {"ωB97M-V": 33.0, "PBE0-D3(BJ)": 29.5, "r²SCAN-D4": 27.9, "LC-ωPBE-D3(BJ)": 36.1, "CCSD(T)": 34.9, "ωB97M-V in C-PCM": 36.4}, "energy_without_thermal_terms_by_ωB97M-V_kJ_per_mol": -34.1, "centre": "Si2", "centre's_charge": 1.25, "centre's_neighbours": [{"atoms": "Si2–N3", "group": "NH(Si), which leaves", "length_ang": 1.725, "bond_order": 0.81, "charge": -1.19, "hydrogen_bonds_accepted": 1}, {"atoms": "Si2–N1", "group": "NH₂", "length_ang": 1.733, "bond_order": 0.81, "charge": -1.02, "hydrogen_bonds_accepted": 1, "angle_from_the_leaving_atom": 110}, {"atoms": "Si2–H11", "group": "H", "length_ang": 1.485, "bond_order": 0.89, "charge": -0.19, "angle_from_the_leaving_atom": 114}, {"atoms": "Si2–H12", "group": "H", "length_ang": 1.488, "bond_order": 0.87, "charge": -0.2, "angle_from_the_leaving_atom": 105}]}, {"point": "saddle 1", "what": "Between the two ends of its descents, Si2–O6 forms and H19 moves from O6 to O5.", "unstable_mode_per_cm": "207i", "that_mode_mostly_changes": ["O5–H19", "O6–H19"], "free_energy_at_25_C_kJ_per_mol": {"ωB97M-V": 49.5, "PBE0-D3(BJ)": 50.1, "r²SCAN-D4": 44.0, "LC-ωPBE-D3(BJ)": 54.4, "CCSD(T)": 56.3, "ωB97M-V in C-PCM": 47.1}, "energy_without_thermal_terms_by_ωB97M-V_kJ_per_mol": -20.1, "centre": "Si2", "centre's_charge": 1.23, "centre's_neighbours": [{"atoms": "Si2–N3", "group": "NH(Si), which leaves", "length_ang": 1.734, "bond_order": 0.79, "charge": -1.18, "hydrogen_bonds_accepted": 0}, {"atoms": "Si2–N1", "group": "NH₂", "length_ang": 1.747, "bond_order": 0.78, "charge": -1.01, "hydrogen_bonds_accepted": 1, "angle_from_the_leaving_atom": 119}, {"atoms": "Si2–O6", "group": "OH₂", "length_ang": 2.307, "bond_order": 0.18, "charge": -0.79, "hydrogen_bonds_accepted": 0, "angle_from_the_leaving_atom": 79}, {"atoms": "Si2–H11", "group": "H", "length_ang": 1.486, "bond_order": 0.85, "charge": -0.23, "angle_from_the_leaving_atom": 116}, {"atoms": "Si2–H12", "group": "H", "length_ang": 1.512, "bond_order": 0.84, "charge": -0.25, "angle_from_the_leaving_atom": 99}], "other_changing_bonds": [{"atoms": "O5–H19", "length_ang": 1.34, "bond_order": 0.33}, {"atoms": "O6–H19", "length_ang": 1.112, "bond_order": 0.53}]}, {"point": "intermediate 1", "what": "an adduct", "molecules": "Si₂H₉N₂O⁻ + 3 H₂O", "free_energy_at_25_C_kJ_per_mol": {"ωB97M-V": 11.2, "PBE0-D3(BJ)": 13.1, "r²SCAN-D4": 8.9, "LC-ωPBE-D3(BJ)": 15.7, "CCSD(T)": 12.4, "ωB97M-V in C-PCM": 9.4}, "energy_without_thermal_terms_by_ωB97M-V_kJ_per_mol": -64.6, "centre": "Si2", "centre's_charge": 1.26, "centre's_neighbours": [{"atoms": "Si2–N3", "group": "NH(Si), which leaves", "length_ang": 1.757, "bond_order": 0.74, "charge": -1.18, "hydrogen_bonds_accepted": 0}, {"atoms": "Si2–N1", "group": "NH₂", "length_ang": 1.78, "bond_order": 0.72, "charge": -1.0, "hydrogen_bonds_accepted": 1, "angle_from_the_leaving_atom": 122}, {"atoms": "Si2–O7", "group": "OH", "length_ang": 1.849, "bond_order": 0.43, "charge": -0.88, "hydrogen_bonds_accepted": 2, "angle_from_the_leaving_atom": 88}, {"atoms": "Si2–H11", "group": "H", "length_ang": 1.577, "bond_order": 0.71, "charge": -0.32, "angle_from_the_leaving_atom": 89}, {"atoms": "Si2–H12", "group": "H", "length_ang": 1.509, "bond_order": 0.82, "charge": -0.26, "angle_from_the_leaving_atom": 120}]}, {"point": "saddle 2", "what": "Between the two ends of its descents, Si2–N3 breaks, H18 moves from O6 to N3 and H21 moves from O7 to O6.", "unstable_mode_per_cm": "1062i", "that_mode_mostly_changes": ["N3–H18", "O6–H18"], "free_energy_at_25_C_kJ_per_mol": {"ωB97M-V": 48.8, "PBE0-D3(BJ)": 42.2, "r²SCAN-D4": 35.4, "LC-ωPBE-D3(BJ)": 50.7, "CCSD(T)": 50.8, "ωB97M-V in C-PCM": 46.3}, "energy_without_thermal_terms_by_ωB97M-V_kJ_per_mol": -21.3, "centre": "Si2", "centre's_charge": 1.27, "centre's_neighbours": [{"atoms": "Si2–N3", "group": "NH(Si), which leaves", "length_ang": 2.037, "bond_order": 0.41, "charge": -1.08, "hydrogen_bonds_accepted": 1}, {"atoms": "Si2–N1", "group": "NH₂", "length_ang": 1.763, "bond_order": 0.75, "charge": -1.01, "hydrogen_bonds_accepted": 1, "angle_from_the_leaving_atom": 88}, {"atoms": "Si2–O7", "group": "OH", "length_ang": 1.695, "bond_order": 0.7, "charge": -0.95, "hydrogen_bonds_accepted": 0, "angle_from_the_leaving_atom": 90}, {"atoms": "Si2–H11", "group": "H", "length_ang": 1.508, "bond_order": 0.79, "charge": -0.26, "angle_from_the_leaving_atom": 87}, {"atoms": "Si2–H12", "group": "H", "length_ang": 1.548, "bond_order": 0.76, "charge": -0.31, "angle_from_the_leaving_atom": 179}], "other_changing_bonds": [{"atoms": "N3–H18", "length_ang": 1.304, "bond_order": 0.42}, {"atoms": "O6–H18", "length_ang": 1.209, "bond_order": 0.44}]}, {"point": "the products' complex", "molecules": "SiH₄NO⁻ + SiH₅N + 3 H₂O", "free_energy_at_25_C_kJ_per_mol": {"ωB97M-V": -26.5, "PBE0-D3(BJ)": -27.1, "r²SCAN-D4": -31.5, "LC-ωPBE-D3(BJ)": -22.0, "CCSD(T)": -28.2, "ωB97M-V in C-PCM": -24.7}, "energy_without_thermal_terms_by_ωB97M-V_kJ_per_mol": -87.7, "centre": "Si2", "centre's_charge": 1.3, "centre's_neighbours": [{"atoms": "Si2–N3", "group": "NH₂(Si), which leaves", "length_ang": 3.947, "bond_order": 0, "charge": -1.03, "hydrogen_bonds_accepted": 1}, {"atoms": "Si2–N1", "group": "NH₂", "length_ang": 1.746, "bond_order": 0.76, "charge": -1.04, "hydrogen_bonds_accepted": 1}, {"atoms": "Si2–O5", "group": "O", "length_ang": 1.606, "bond_order": 0.92, "charge": -1.04, "hydrogen_bonds_accepted": 3}, {"atoms": "Si2–H11", "group": "H", "length_ang": 1.502, "bond_order": 0.84, "charge": -0.25}, {"atoms": "Si2–H12", "group": "H", "length_ang": 1.496, "bond_order": 0.85, "charge": -0.24}]}], "barrier": {"at_25_C_kJ_per_mol": {"ωB97M-V": 49.5, "PBE0-D3(BJ)": 50.1, "r²SCAN-D4": 44.0, "LC-ωPBE-D3(BJ)": 54.4, "CCSD(T)": 56.3, "ωB97M-V in C-PCM": 47.1}, "range_over_the_methods_kJ_per_mol": 12.3, "that_range_as_percent_of_ωB97M-V's_barrier": 25, "by_ωB97M-V_it_runs": "from the separate reactants to saddle 1", "its_parts_by_ωB97M-V_kJ_per_mol": {"energy_in_a_vacuum": -61.6, "the_continuum": 41.5, "zero_point_energy": 10.6, "thermal_enthalpy": -5.8, "minus_T_times_entropy": 64.8}, "the_same_rise_by_the_structures'_B3LYP-D4_kJ_per_mol": 58.0}, "rates": [{"celsius": 25, "barrier_by_ωB97M-V_kJ_per_mol": 49.5, "log10_of_the_rate_per_second_with_1_mol_per_L_of_etchant": {"ωB97M-V": 4.1, "PBE0-D3(BJ)": 4.0, "r²SCAN-D4": 5.1, "LC-ωPBE-D3(BJ)": 3.3, "CCSD(T)": 2.9, "ωB97M-V in C-PCM": 4.6}, "log10_of_the_dilute_rate_constant_from_the_separate_reactants_by_ωB97M-V_L_per_mol_s": 4.1}, {"celsius": 80, "barrier_by_ωB97M-V_kJ_per_mol": 61.2, "log10_of_the_rate_per_second_with_1_mol_per_L_of_etchant": {"ωB97M-V": 3.8, "PBE0-D3(BJ)": 3.7, "r²SCAN-D4": 4.6, "LC-ωPBE-D3(BJ)": 3.1, "CCSD(T)": 2.8, "ωB97M-V in C-PCM": 4.2}}], "another_path": {"mechanism": "associative: the centre takes a new group, and the bond breaks afterwards", "points": ["the reactants' complex", "saddle 1", "intermediate 1", {"point": "saddle 3", "what": "Between the two ends of its descents, H22 moves from O5 to N3.", "unstable_mode_per_cm": "1080i", "that_mode_mostly_changes": ["O5–H22", "N3–H22"], "free_energy_at_25_C_kJ_per_mol": {"ωB97M-V": 49.7, "PBE0-D3(BJ)": 45.6, "r²SCAN-D4": 36.8, "LC-ωPBE-D3(BJ)": 52.6, "CCSD(T)": 52.4, "ωB97M-V in C-PCM": 48.0}, "energy_without_thermal_terms_by_ωB97M-V_kJ_per_mol": -25.4, "centre": "Si2", "centre's_charge": 1.26, "centre's_neighbours": [{"atoms": "Si2–N3", "group": "NH₂(Si), which leaves", "length_ang": 1.981, "bond_order": 0.43, "charge": -1.05, "hydrogen_bonds_accepted": 0}, {"atoms": "Si2–N1", "group": "NH₂", "length_ang": 1.759, "bond_order": 0.77, "charge": -1.0, "hydrogen_bonds_accepted": 1, "angle_from_the_leaving_atom": 89}, {"atoms": "Si2–O8", "group": "OH", "length_ang": 1.721, "bond_order": 0.63, "charge": -0.89, "hydrogen_bonds_accepted": 1, "angle_from_the_leaving_atom": 85}, {"atoms": "Si2–H11", "group": "H", "length_ang": 1.503, "bond_order": 0.81, "charge": -0.26, "angle_from_the_leaving_atom": 89}, {"atoms": "Si2–H12", "group": "H", "length_ang": 1.553, "bond_order": 0.77, "charge": -0.31, "angle_from_the_leaving_atom": 175}], "other_changing_bonds": [{"atoms": "N3–H22", "length_ang": 1.272, "bond_order": 0.46}, {"atoms": "O5–H22", "length_ang": 1.258, "bond_order": 0.4}]}, {"point": "intermediate 2", "what": "an adduct", "molecules": "Si₂H₁₀N₂O + OH⁻ + 2 H₂O", "free_energy_at_25_C_kJ_per_mol": {"ωB97M-V": 37.2, "PBE0-D3(BJ)": 40.1, "r²SCAN-D4": 32.6, "LC-ωPBE-D3(BJ)": 42.1, "CCSD(T)": 41.6, "ωB97M-V in C-PCM": 37.7}, "energy_without_thermal_terms_by_ωB97M-V_kJ_per_mol": -39.4, "centre": "Si2", "centre's_charge": 1.25, "centre's_neighbours": [{"atoms": "Si2–N3", "group": "NH₂(Si), which leaves", "length_ang": 2.142, "bond_order": 0.31, "charge": -0.97, "hydrogen_bonds_accepted": 0}, {"atoms": "Si2–N1", "group": "NH₂", "length_ang": 1.719, "bond_order": 0.86, "charge": -1.04, "hydrogen_bonds_accepted": 0, "angle_from_the_leaving_atom": 87}, {"atoms": "Si2–O8", "group": "OH", "length_ang": 1.709, "bond_order": 0.64, "charge": -0.89, "hydrogen_bonds_accepted": 1, "angle_from_the_leaving_atom": 83}, {"atoms": "Si2–H11", "group": "H", "length_ang": 1.494, "bond_order": 0.82, "charge": -0.25, "angle_from_the_leaving_atom": 83}, {"atoms": "Si2–H12", "group": "H", "length_ang": 1.532, "bond_order": 0.8, "charge": -0.28, "angle_from_the_leaving_atom": 178}]}, {"point": "saddle 4", "what": "Between the two ends of its descents, Si2–N3 breaks.", "unstable_mode_per_cm": "103i", "that_mode_mostly_changes": ["Si2–N3"], "free_energy_at_25_C_kJ_per_mol": {"ωB97M-V": 33.9, "PBE0-D3(BJ)": 39.6, "r²SCAN-D4": 31.4, "LC-ωPBE-D3(BJ)": 41.2, "CCSD(T)": 40.3, "ωB97M-V in C-PCM": 35.7}, "energy_without_thermal_terms_by_ωB97M-V_kJ_per_mol": -36.4, "note": "By ωB97M-V, with the thermal terms, it lies under a neighbouring minimum, and so is no barrier from that side.", "centre": "Si2", "centre's_charge": 1.27, "centre's_neighbours": [{"atoms": "Si2–N3", "group": "NH₂(Si), which leaves", "length_ang": 2.496, "bond_order": 0.16, "charge": -1.0, "hydrogen_bonds_accepted": 0}, {"atoms": "Si2–N1", "group": "NH₂", "length_ang": 1.707, "bond_order": 0.88, "charge": -1.04, "hydrogen_bonds_accepted": 0, "angle_from_the_leaving_atom": 82}, {"atoms": "Si2–O8", "group": "OH", "length_ang": 1.691, "bond_order": 0.67, "charge": -0.89, "hydrogen_bonds_accepted": 1, "angle_from_the_leaving_atom": 79}, {"atoms": "Si2–H11", "group": "H", "length_ang": 1.507, "bond_order": 0.85, "charge": -0.24, "angle_from_the_leaving_atom": 178}, {"atoms": "Si2–H12", "group": "H", "length_ang": 1.479, "bond_order": 0.85, "charge": -0.22, "angle_from_the_leaving_atom": 76}]}, "the products' complex"], "barrier_at_25_C_kJ_per_mol": {"ωB97M-V": 49.7, "PBE0-D3(BJ)": 50.1, "r²SCAN-D4": 44.0, "LC-ωPBE-D3(BJ)": 54.4, "CCSD(T)": 56.3, "ωB97M-V in C-PCM": 48.0}}, "other_minima": [{"point": "intermediate 3", "what": "an adduct", "molecules": "Si₂H₁₀N₂O + OH⁻ + 2 H₂O", "free_energy_at_25_C_kJ_per_mol": {"ωB97M-V": 4.3, "PBE0-D3(BJ)": 4.5, "r²SCAN-D4": -3.5, "LC-ωPBE-D3(BJ)": 8.3, "CCSD(T)": 7.6, "ωB97M-V in C-PCM": 2.3}, "energy_without_thermal_terms_by_ωB97M-V_kJ_per_mol": -70.3, "centre": "Si2", "centre's_charge": 1.28, "centre's_neighbours": [{"atoms": "Si2–N3", "group": "NH(Si), which leaves", "length_ang": 1.749, "bond_order": 0.75, "charge": -1.19, "hydrogen_bonds_accepted": 0}, {"atoms": "Si2–N1", "group": "NH₃", "length_ang": 2.114, "bond_order": 0.33, "charge": -0.78, "hydrogen_bonds_accepted": 0, "angle_from_the_leaving_atom": 87}, {"atoms": "Si2–O8", "group": "OH", "length_ang": 1.668, "bond_order": 0.74, "charge": -0.97, "hydrogen_bonds_accepted": 0, "angle_from_the_leaving_atom": 122}, {"atoms": "Si2–H11", "group": "H", "length_ang": 1.543, "bond_order": 0.75, "charge": -0.29, "angle_from_the_leaving_atom": 92}, {"atoms": "Si2–H12", "group": "H", "length_ang": 1.499, "bond_order": 0.81, "charge": -0.26, "angle_from_the_leaving_atom": 119}]}], "net_reaction": {"about": "That bond's reaction with the neutral reagent, between separate molecules in the continuum with no explicit water, each at 1 mol/L but for water, which is pure. Against eight measured equilibria, ωB97M-V's net reactions are 28 kJ/mol (109%) too favourable for the four in which HF replaces a borate's OH, and 6 (47%) off on average for the rest.", "smiles": "N[SiH2]N[SiH3] + O >> N[SiH2]O + N[SiH3]", "free_energy_at_25_C_kJ_per_mol": {"ωB97M-V": -39.9, "PBE0-D3(BJ)": -36.3, "r²SCAN-D4": -41.1, "LC-ωPBE-D3(BJ)": -36.1, "CCSD(T)": -37.4, "ωB97M-V in C-PCM": -43.4}, "energy_without_thermal_terms_by_ωB97M-V_kJ_per_mol": -24.2}, "other_saddles_or_held_points": {"about": "These are the structures' own B3LYP-D4 energies, with no thermal terms, above the reactants' complex. None is on the paths above.", "list": [{"between": ["an adduct", "an adduct"], "is_a_saddle": true, "energy_kJ_per_mol": 16.0, "changing_bonds_ang": ["N–H 1.26", "O–H 1.26"]}, {"between": ["intermediate 3", "intermediate 1"], "is_a_saddle": true, "energy_kJ_per_mol": 16.6, "changing_bonds_ang": ["N–H 1.34", "O–H 1.19"]}, {"between": ["the products' complex", "an adduct"], "is_a_saddle": true, "energy_kJ_per_mol": 20.1, "changing_bonds_ang": ["Si–N 2.62"]}, {"between": ["intermediate 3", "an adduct"], "is_a_saddle": true, "energy_kJ_per_mol": 31.4, "changing_bonds_ang": ["Si–O 2.54"]}]}, "starts_in_the_search": 9214, "series": ["Si–NHSiH₃, with NH₂ or H on the centre, in which what changes is the number of H groups on the centre", "SiH₂(NH₂)–NHSiH₃ with each etchant"], "structures_ang": {"the separate cluster": ["N -1.496 0.924 0.616", "Si -0.442 -0.297 1.202", "N 0.944 -0.371 0.175", "Si 0.992 -0.243 -1.549", "H -1.202 1.899 0.581", "H -2.500 0.853 0.778", "H 0.100 -0.113 2.577", "H -1.268 -1.534 1.195", "H 1.845 -0.466 0.645", "H 2.218 -0.917 -2.048", "H -0.207 -0.897 -2.131", "H 1.016 1.162 -2.040"], "the reactants' complex": ["N -1.770 -0.225 -1.465", "Si -0.640 -1.528 -1.296", "N 0.358 -1.269 0.086", "Si 0.893 -2.453 1.232", "O -0.609 2.450 -1.565", "O -1.128 0.727 1.906", "O 2.235 1.033 0.197", "O 0.356 2.652 0.902", "H -2.271 -0.179 -2.355", "H -2.437 -0.084 -0.705", "H 0.109 -1.548 -2.578", "H -1.256 -2.866 -1.087", "H 0.988 -0.447 0.033", "H 1.337 -1.762 2.468", "H -0.234 -3.365 1.544", "H 2.031 -3.284 0.749", "H -0.251 2.604 -0.641", "H 1.541 1.729 0.487", "H -0.582 1.514 1.589", "H 2.504 1.302 -0.693", "H -0.969 1.534 -1.533", "H 0.582 3.474 1.360", "H -0.786 -0.008 1.365"], "saddle 1": ["N 0.324 1.941 0.025", "Si 1.320 1.095 1.184", "N 0.655 -0.269 2.025", "Si 0.379 -1.891 1.507", "O 0.035 -0.518 -2.536", "O 1.375 -0.498 -0.483", "O -2.374 1.026 0.288", "O -2.420 -0.851 -1.777", "H 0.246 2.948 0.168", "H 0.455 1.742 -0.966", "H 2.777 1.028 0.901", "H 1.269 2.113 2.301", "H 0.342 -0.063 2.973", "H 1.594 -2.674 1.167", "H -0.196 -2.564 2.716", "H -0.637 -2.084 0.442", "H 0.130 0.347 -2.961", "H 2.285 -0.732 -0.713", "H 0.781 -0.492 -1.423", "H -1.437 1.342 0.229", "H -2.446 0.362 -0.435", "H -1.463 -0.709 -2.115", "H -2.992 -0.600 -2.517"], "intermediate 1": ["N 1.066 1.716 0.604", "Si 1.312 -0.006 0.226", "N 0.012 -1.178 0.381", "Si -0.410 -1.919 1.869", "O -1.777 1.274 -1.595", "O -1.633 2.028 1.156", "O 0.771 0.284 -1.518", "O 0.170 -1.786 -3.124", "H 1.142 2.394 -0.155", "H 1.568 2.067 1.419", "H 1.693 -0.275 1.732", "H 2.670 -0.442 -0.265", "H -0.566 -1.399 -0.428", "H 0.654 -2.787 2.447", "H -0.787 -0.953 2.939", "H -1.597 -2.788 1.624", "H -0.850 0.922 -1.613", "H -1.887 1.551 -0.662", "H -0.644 1.896 1.021", "H -1.904 1.291 1.724", "H 1.389 0.849 -2.003", "H -0.787 -1.716 -3.255", "H 0.396 -1.022 -2.524"], "saddle 2": ["N -1.972 1.031 0.318", "Si -0.921 1.018 -1.097", "N 0.634 0.669 0.171", "Si 1.740 1.999 0.356", "O 0.304 -2.937 1.132", "O 1.624 -1.481 -0.643", "O -0.557 -0.408 -1.938", "O -2.257 -1.736 1.086", "H -1.622 1.338 1.225", "H -2.916 1.387 0.174", "H -0.178 2.256 -1.531", "H -2.120 1.267 -2.044", "H 0.288 0.362 1.086", "H 2.495 2.189 -0.907", "H 2.719 1.711 1.441", "H 1.066 3.281 0.696", "H 0.874 -2.460 0.460", "H 1.249 -0.409 -0.228", "H 2.582 -1.438 -0.775", "H 0.221 -3.842 0.796", "H 0.250 -0.886 -1.651", "H -2.152 -0.796 0.793", "H -1.351 -2.117 1.079"], "the products' complex": ["N -0.944 1.772 0.896", "Si 0.774 1.464 0.862", "N -2.318 -0.866 0.094", "Si -1.752 -2.236 0.985", "O 1.235 0.738 -0.494", "O 2.440 -1.613 -0.322", "O 2.776 1.982 -2.228", "O -0.592 -0.326 -2.158", "H -1.338 2.014 1.807", "H -1.311 2.427 0.203", "H 1.552 2.734 1.047", "H 1.008 0.642 2.091", "H -3.320 -0.815 -0.098", "H -2.176 -3.473 0.282", "H -0.271 -2.168 1.033", "H -2.243 -2.331 2.391", "H -1.974 0.055 0.415", "H 1.973 -0.725 -0.371", "H 1.780 -2.211 0.058", "H 2.203 1.516 -1.544", "H 3.675 1.934 -1.872", "H 0.099 0.092 -1.573", "H -1.275 -0.606 -1.505"], "saddle 3": ["N -1.851 1.210 -0.165", "Si -0.750 0.571 -1.378", "N -0.450 -1.020 -0.236", "Si 0.612 -2.254 -0.891", "O 0.403 -0.423 2.070", "O -0.452 2.140 2.156", "O 2.603 0.626 0.918", "O 0.963 0.727 -1.348", "H -2.464 1.964 -0.472", "H -2.362 0.576 0.449", "H -1.298 -0.328 -2.451", "H -0.872 1.870 -2.221", "H -1.375 -1.434 -0.074", "H 0.164 -3.593 -0.424", "H 0.606 -2.268 -2.377", "H 1.999 -2.038 -0.422", "H 0.316 -1.195 2.647", "H -0.103 1.227 2.317", "H -0.937 1.995 1.307", "H 1.912 0.195 1.484", "H 2.123 0.700 0.064", "H -0.036 -0.728 0.931", "H 1.249 1.482 -1.884"], "intermediate 2": ["N -1.349 1.574 -0.405", "Si -0.668 0.633 -1.672", "N -0.411 -0.914 -0.213", "Si 0.522 -2.312 -0.768", "O 0.729 0.064 2.196", "O -1.739 0.658 2.670", "O 2.511 0.984 0.489", "O 1.017 0.428 -1.866", "H -1.644 2.530 -0.583", "H -1.516 1.283 0.557", "H -1.477 -0.410 -2.372", "H -0.793 1.730 -2.734", "H -1.366 -1.187 0.039", "H 0.086 -3.528 -0.035", "H 0.289 -2.532 -2.213", "H 1.953 -2.071 -0.493", "H 1.034 -0.692 2.717", "H -0.750 0.427 2.534", "H -1.740 1.448 3.229", "H 1.863 0.625 1.176", "H 2.060 0.804 -0.361", "H 0.018 -0.539 0.675", "H 1.372 0.995 -2.567"], "saddle 4": ["N -1.173 1.748 -0.495", "Si -0.211 1.094 -1.744", "N -0.350 -0.947 -0.313", "Si 0.706 -2.209 -0.887", "O 0.166 -0.175 2.452", "O 2.254 0.876 1.253", "O -2.327 0.442 2.248", "O 1.430 0.787 -1.476", "H -1.496 1.272 0.345", "H -1.355 2.748 -0.473", "H -0.109 2.303 -2.636", "H -0.811 0.075 -2.634", "H -1.345 -1.168 -0.398", "H 0.239 -3.569 -0.496", "H 0.776 -2.182 -2.368", "H 2.052 -1.999 -0.310", "H 0.349 -0.965 2.980", "H 1.472 0.455 1.739", "H 1.997 0.837 0.310", "H -1.347 0.155 2.357", "H -2.757 -0.302 1.803", "H -0.170 -0.689 0.680", "H 2.009 1.413 -1.937"], "intermediate 3": ["N 0.554 -0.834 -0.933", "Si 0.621 -0.382 1.132", "N 1.692 0.934 0.709", "Si 2.354 2.016 1.874", "O -2.533 -0.460 -1.030", "O -1.779 -2.921 -1.336", "O -1.212 1.390 -2.276", "O -1.039 -0.222 1.122", "H 0.177 -0.078 -1.519", "H -0.033 -1.658 -1.105", "H 0.736 -0.065 2.638", "H 1.177 -1.771 1.227", "H 1.964 1.100 -0.259", "H 1.317 2.744 2.656", "H 3.167 3.027 1.144", "H 3.247 1.358 2.867", "H -1.069 2.104 -1.638", "H 1.491 -1.056 -1.280", "H -1.592 -0.323 0.280", "H -1.793 0.711 -1.787", "H -1.833 -3.339 -0.464", "H -2.151 -1.982 -1.202", "H -3.463 -0.292 -0.822"]}, "run_times": ["search by a learned potential (OrbMol-v2) plus a model of solvation, 3 runs (11 to 23 atoms): 89 to 1,142 s each on 16 vCPUs (AMD EPYC, Intel Xeon).", "convergence of saddles, with the descents to their ends, by B3LYP-D4 in C-PCM water, in PySCF, 8 runs (23 atoms): 243 to 506 s each on 8 vCPUs (AMD EPYC, Intel Xeon).", "relaxation of the lowest candidates by B3LYP-D4 in C-PCM water, in PySCF, 6 runs (23 atoms): 47 to 321 s each on 8 vCPUs (AMD EPYC, Intel Xeon).", "vibrations by B3LYP-D4 in C-PCM water, in PySCF, 9 runs (23 atoms): 375 to 525 s each on 16 vCPUs (AMD EPYC, Intel Xeon).", "def2-TZVPD single points in PySCF, in four functionals in SMD water, and in ωB97M-V also in C-PCM and a vacuum, 18 runs (3 to 23 atoms): 18 to 618 s each on 4 vCPUs (AMD EPYC, Intel Xeon).", "relaxation of the lowest candidates by B3LYP-D4 in C-PCM water, in PySCF, 5 runs (3 to 12 atoms): 17 to 159 s each on 4 vCPUs (AMD EPYC).", "vibrations by B3LYP-D4 in C-PCM water, in PySCF, 5 runs (3 to 12 atoms): 7 to 194 s each on 4 vCPUs (AMD EPYC, Intel Xeon).", "search by a learned potential (OrbMol-v2) plus a model of solvation, 3 runs (3 to 8 atoms): 10 to 176 s each on 4 vCPUs (AMD EPYC)."]}